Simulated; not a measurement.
{"formula": "HfZrCu2Si4", "space_group": "P4mm", "property": "plasma frequency and Fermi velocity", "method": {"name": "r²SCAN", "program": "The DFT code and BoltzTraP2 26.3.1", "known_error": "In our tests on 28 metals, its plasma frequencies missed the measured ones by 13% in the median and were mostly too high, most of all in the magnets Fe and FeSn, at 1.7 and 2.6 times the measured."}, "notes": ["BoltzTraP2 interpolated the bands from 2565 irreducible k-points. The sums over the Fermi surface are at 300 K, without spin–orbit coupling. The plasma frequency is Drude's, unscreened. All electrons are taken to have one mean free path λ, which isn't calculated. Correlations that make electrons heavier are left out."], "structure": {"cell": {"a": 3.674, "c": 9.05}, "sites": [["Hf", "1a", 0, 0, 0], ["Zr", "1b", 0.5, 0.5, 0.4687], ["Cu", "2c", 0.5, 0, 0.7378], ["Si", "1a", 0, 0, 0.5701], ["Si", "1b", 0.5, 0.5, 0.9059], ["Si", "2c", 0.5, 0, 0.2325]], "relaxed_in": "r²SCAN", "starting_structure": "a calculated one from the Open Quantum Materials Database"}, "values": {"plasma_frequency_eV": 4.32, "rms_fermi_velocity_1e5_m_per_s": 5.59, "resistivity_times_mean_free_path_1e-16_ohm_m2": 15.6, "lowest_plasma_frequency_eV": 3.5, "highest_plasma_frequency_eV": 4.67, "resistivity_times_mean_free_path_along_best_axis_1e-16_ohm_m2": 13.5, "resistivity_times_mean_free_path_along_worst_axis_1e-16_ohm_m2": 22.3}, "ground_state": {"method": "r²SCAN", "program": "dft", "energy_above_hull_meV_per_atom": 21, "magnetic_order": "none"}, "notes_on_the_results": {"notes": ["The plasma frequency is 4.67 eV in the ab plane and 3.50 along c, with a root mean square of 4.32. On their own k-mesh, these sums have 0.35 states per eV and atom at the Fermi level.", "The resistivity times λ is 13.5 × 10⁻¹⁶ Ω m² in the ab plane and 22.3 along c, with a harmonic mean of 15.6."]}, "run_times": {"this_property": ["r²SCAN single point with band energies, 2 runs (8 atoms, 384 k-points): 18 s (bands at 165 k-points) and 19 s (bands at 72 k-points) on 4 vCPUs (AMD EPYC).", "r²SCAN single point with band energies, 8 runs (8 atoms, 384 k-points): from 11 s (bands at 400 k-points) to 24 s (bands at 1,282 k-points) on 16 vCPUs (AMD EPYC), summing to 2.2 min.", "BoltzTraP2, band interpolation and Boltzmann transport, 5 runs (8 atoms, 4 bands): from 4 s (72 irreducible k-points) to 48 s (2,565 irreducible k-points) on 4 vCPUs (Intel Xeon), summing to 79 s.", "Together these used 43 vCPU-minutes."]}}